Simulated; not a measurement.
{"reaction": "Ge(SH)4 → Ge(SH)3 + SH", "what": "Loss of SH from tetrakis(sulfanyl)germane as a radical, in the gas", "ligands": {"SH": "sulfanyl"}, "about": "Each species is calculated as one uncharged molecule in vacuum, in its lowest form found, whatever its form in a real solid, liquid or vapour. Molecules are chosen to fill series, and some have never been made.", "series": ["Loss of SH from M(SH)4 as a radical, in the gas", "Loss of X from GeX4 as a radical, in the gas", "Loss of SH from Ge(SH)Z3 as a radical, in the gas"], "method": {"program": "The DFT code, in Gaussian basis sets, with all electrons and scalar relativity (X2C).", "structures": "Shapes, conformers and spins were searched with the learned potential OrbMol-v2. The lowest few of each spin were then relaxed in PBE0-D3(BJ), which also gave the harmonic vibrations. That used x2c-TZVPPall on C and H, and the energies' basis on other atoms.", "energies": "Single points on those structures, each with a search for lower electronic states, in x2c-TZVPPall (quadruple zeta from K on) with added diffuse functions, and with no counterpoise correction. Open shells are unrestricted, and so is a singlet where that lowers it. Each species has the spin that is lowest in ωB97M-V, which is the main method. ωB97M(2) is a double hybrid.", "CCSD(T)": "On restricted Hartree–Fock orbitals, in x2c-TZVPPall, plus MP2's change on going to x2c-QZVPPall with added diffuse functions. Hf to Hg instead have cc-pwCVTZ-PP and cc-pwCVQZ-PP, with core potentials. The valence is correlated, with any shells just under it, and the rest is frozen. It isn't extrapolated to a complete basis.", "thermal_terms": "An ideal gas at 1 bar, of rigid rotors with PBE0-D3(BJ)'s unscaled harmonic vibrations. The entropy of modes under about 100 cm⁻¹ is damped by Grimme's formula. Only one conformer counts, so entropies and free energies of floppy molecules are rough. All the methods share these terms, and the spin–orbit shift.", "charges_and_bond_orders": "Intrinsic charges and spin populations come from the DFT code's own form of intrinsic atomic orbitals, and bond orders are Wiberg–Mayer indices in similar orbitals.", "spin_orbit_coupling": "Only degenerate radicals' first-order lowering is counted, from their PBE0 orbitals, or for a free atom from the DFT code's built-in PBE atom."}, "check_against_measurements": "This reaction counts as unchecked, as the check had too few cases like it. On 36 measured main-group bond enthalpies (nearly all to H, halogens or alkyls, and none of them to Ga or In), ωB97M-V is off by a mean of 10 kJ/mol (3.1%), and passes the marks that were set beforehand.", "check_of_the_search": "Of 139 random reactions that were searched again, with 2.5 times the effort and other random starts, 0 of 263 species and 2 of 32 saddles came out over 4 kJ/mol lower. The largest fall in a barrier was 41 kJ/mol (13%). The reaction enthalpies moved by a mean of 0.1 kJ/mol (0.04%). That leaves out 1 whose repeat hadn't ended.", "products_less_reactants": {"enthalpy_at_298_K_kJ_per_mol": {"ωB97M-V": 299.0, "PBE0-D3(BJ)": 295.5, "r²SCAN-D4": 285.1, "ωB97M(2)": 307.7, "CCSD(T)": 302.2}, "agreement": "The 5 values agree on its sign. They span 23 kJ/mol, or 8% of ωB97M-V's.", "its_parts_kJ_per_mol": {"ωB97M-V electronic energy": 308.5, "spin–orbit shift": -2.3, "PBE0-D3(BJ) zero-point energy": -10.3, "heating to 298 K": 3.1}, "PBE0-D3(BJ)_entropy_at_298_K_J_per_mol_K": 158, "ωB97M-V_Gibbs_energy_at_1_bar_kJ_per_mol": {"298 K": 252, "500 K": 219, "700 K": 187}, "D3(BJ)_dispersion's_part_of_PBE0's_value_kJ_per_mol": 11.0}, "the_broken_bond_in_PBE0-D3(BJ)": {"ligand": "SH", "distances_Å": {"Ge–S": 2.213}, "bond_order": 0.93, "relaxed_force_constant_N_per_m": 215, "ligand's_intrinsic_charge_e": -0.17, "ligand's_Bader_charge_e": -0.38, "electronic_energy_to_part_the_unrelaxed_fragments_kJ_per_mol": 314, "their_relaxation_afterwards_kJ_per_mol": {"the rest": -10, "the ligand": 0}}, "ceilings_on_the_rate": {"method": "A rough ceiling, as no path was searched: the equilibrium constant, times the rate at which the two products would rejoin if every collision of hard spheres 5 Å across did so, and at most kT/h. A barrier to rejoining, a change of spin or the need to line up makes the real rate lower, perhaps by powers of ten. It's the forward rate alone, in the high-pressure limit, so a small molecule at a reactor's pressure can be far slower, and a surface far faster. The rates aren't checked against measurements, and an error of 10 kJ/mol changes one 8-fold at 300 °C. The methods share their entropies, whose error can be tenfold too, and isn't in the spread.", "200 °C": {"log10_of_the_rate_per_s": {"ωB97M-V": -14.8, "PBE0-D3(BJ)": -14.4, "r²SCAN-D4": -13.3, "ωB97M(2)": -15.8, "CCSD(T)": -15.2}, "spread_across_methods_in_powers_of_ten": 2.5, "in_ωB97M-V": {"set_by": "the products' parting", "ΔH_kJ_per_mol": 299, "log10_of_the_prefactor_of_exp(−ΔH/RT)_per_s": 18.1}}, "300 °C": {"log10_of_the_rate_per_s": {"ωB97M-V": -9.1, "PBE0-D3(BJ)": -8.8, "r²SCAN-D4": -7.8, "ωB97M(2)": -9.9, "CCSD(T)": -9.4}, "spread_across_methods_in_powers_of_ten": 2.1, "in_ωB97M-V": {"set_by": "the products' parting", "ΔH_kJ_per_mol": 298, "log10_of_the_prefactor_of_exp(−ΔH/RT)_per_s": 18.1}}, "400 °C": {"log10_of_the_rate_per_s": {"ωB97M-V": -5.1, "PBE0-D3(BJ)": -4.8, "r²SCAN-D4": -4.0, "ωB97M(2)": -5.7, "CCSD(T)": -5.3}, "spread_across_methods_in_powers_of_ten": 1.8, "in_ωB97M-V": {"set_by": "the products' parting", "ΔH_kJ_per_mol": 297, "log10_of_the_prefactor_of_exp(−ΔH/RT)_per_s": 18.0}}}, "species": [{"species": "Ge(SH)4", "name": "tetrakis(sulfanyl)germane", "formula": "H4GeS4", "spin": "singlet", "starts_relaxed": {"by the learned potential": 40, "by DFT, until clearly higher": 3}, "in_PBE0-D3(BJ)": {"bonds_to_the_centre": [{"ligand": "SH", "count": 4, "distances_Å": {"Ge–S": 2.213}, "bond_order": 0.93, "relaxed_force_constant_N_per_m": 215, "ligand's_intrinsic_charge_e": -0.17}], "angles_degrees": {"S–Ge–S": [102, 113]}, "centre's_charge_e": {"intrinsic": 0.68, "Bader": 1.5}, "dipole_moment_D": 0.01, "highest_filled_level_eV": -7.46, "orbital_gap_eV": 5.75, "zero_point_energy_kJ_per_mol": 100.4, "entropy_at_298_K_J_per_mol_K": 414, "strongest_harmonic_infrared_bands_[cm⁻¹,km/mol]": [[219, 78], [414, 146], [712, 5], [790, 9], [2709, 20]], "atoms_Å": "Ge 0.000 0.000 0.000; S 0.702 -1.641 -1.307; H -0.195 -1.346 -2.263; S 1.634 0.129 1.487; H 0.901 0.888 2.317; S -1.983 -0.389 0.900; H -1.672 -1.663 1.188; S -0.352 1.898 -1.080; H 0.963 2.121 -1.242"}}, {"species": "Ge(SH)3", "name": "tris(sulfanyl)germanium", "formula": "H3GeS3", "spin": "doublet", "⟨S²⟩_in_ωB97M-V": 0.756, "starts_relaxed": {"by the learned potential": 40, "by DFT, until clearly higher": 5}, "in_PBE0-D3(BJ)": {"bonds_to_the_centre": [{"ligand": "SH", "count": 3, "distances_Å": {"Ge–S": 2.236}, "bond_order": 1.01, "relaxed_force_constant_N_per_m": 189, "ligand's_intrinsic_charge_e": -0.15}], "angles_degrees": {"S–Ge–S": [107]}, "centre's_charge_e": {"intrinsic": 0.46, "Bader": 1.09}, "centre's_intrinsic_spin_population": 0.54, "dipole_moment_D": 1.6, "highest_filled_level_eV": -6.25, "orbital_gap_eV": 2.6, "zero_point_energy_kJ_per_mol": 73.9, "entropy_at_298_K_J_per_mol_K": 376, "strongest_harmonic_infrared_bands_[cm⁻¹,km/mol]": [[185, 10], [246, 24], [392, 100], [732, 12], [2699, 11]], "atoms_Å": "Ge 0.000 0.000 0.000; S -0.284 0.486 -2.164; H 0.815 -0.194 -2.532; S -1.712 0.910 1.112; H -2.610 0.083 0.549; S 1.856 1.047 0.675; H 1.773 0.545 1.919"}}, {"species": "SH", "name": "sulfanyl radical", "formula": "HS", "smiles": "[SH]", "spin": "doublet", "⟨S²⟩_in_ωB97M-V": 0.753}], "run_times": ["search over shapes, conformers and spins, with the learned potential OrbMol-v2, 3 runs (2 to 9 atoms): 11 to 72 s each on 4 vCPUs (AMD EPYC).", "PBE0-D3(BJ) relaxations and vibrations, in the DFT code, 3 runs (2 to 9 atoms): 5 to 482 s each on 4 vCPUs (AMD EPYC, Intel Xeon).", "single points in four functionals, with PBE0's charges and bond orders, in the DFT code, 3 runs (2 to 9 atoms): 8 to 93 s each on 4 vCPUs (AMD EPYC).", "CCSD(T) in a triple-zeta basis, and MP2 in a quadruple-zeta one, in the DFT code (9 atoms): 49 s on 16 vCPUs (AMD EPYC).", "CCSD(T) in a triple-zeta basis, and MP2 in a quadruple-zeta one, in the DFT code (7 atoms): 119 s on 8 vCPUs (AMD EPYC).", "CCSD(T) in a triple-zeta basis, and MP2 in a quadruple-zeta one, in the DFT code (2 atoms): 4 s on 4 vCPUs (AMD EPYC).", "PBE0-D3(BJ) single points of the two unrelaxed fragments, in the DFT code (7 atoms): 9 s on 4 vCPUs (AMD EPYC)."]}